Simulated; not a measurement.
{"formula": "Y3Rh2In4", "space_group": "P-6", "property": "optical response and colour of a metal", "method": {"name": "r²SCAN", "program": "dft", "known_error": "In our tests on 21 metals, its reflectance near 633 nm missed the measured one by 4 percentage points in the median, but by 19 to 28 in copper, TiN and AuAl₂, and in an earlier test by 38 in VN."}, "notes": ["The spectrum is that of independent particles, without local fields or spin–orbit coupling. The free electrons' damping isn't calculated, but taken as 0.1 eV. The transitions between bands are smeared by 0.1 eV, and their lifetimes, which would smooth peaks and dips, are left out.", "A reflectance is a flat surface's at normal incidence, and the colour is that of its mirror reflection in daylight. They and ε are means over polarisations. The film is free-standing and has that mean ε, and the sunlight is AM1.5G. The sphere is far smaller than the wavelength, and a value for a range is a mean over photon energy. The dip is the lowest clear local minimum from 390 to 750 nm, and its place is only rough.", "The lowest plasmon is taken as the first energy at which ε₁ rises through zero with an ε₂ under 2, or under 5 if that zero is sharp. The strongest peak of energy loss can lie far higher. Over 8 eV ε₁ often grazes zero, so the plasmon can be many eV wide, and another zero could have counted. Its energy hasn't been tested against measurement."], "structure": {"cell": {"a": 7.811, "c": 3.819}, "sites": [["Y", "3j", 0.0313, 0.4146, 0], ["Rh", "1a", 0, 0, 0], ["Rh", "1d", "1/3", "2/3", 0.5], ["In", "1f", "2/3", "1/3", 0.5], ["In", "3k", 0.0016, 0.7463, 0.5]], "relaxed_in": "r²SCAN", "starting_structure": "a guess, made by putting other elements into another crystal's structure, and relaxing or resizing it with learned potentials"}, "values": {"unscreened_plasma_energy_of_free_electrons_eV": 3.3, "least_unscreened_plasma_energy_over_polarisations_eV": 2.5, "polarisation_of_plasmon_and_onset": "along c", "lowest_plasmon_eV": 13.0, "interband_onset_eV": null, "reflectance_percent": {"450 nm": 49, "550 nm": 51, "633 nm": 52, "650 nm": 52}, "permittivity_at_633_nm": {"ε1": 4.4, "ε2": 21}, "dip_in_reflectance": {"wavelength_nm": 410, "reflectance_percent": 45}, "interband_ε2": {"0.5 eV": 64, "0.75 eV": 40, "1 eV": 18, "1.25 eV": 20, "1.5 eV": 20, "2 eV": 21, "3 eV": 13, "5 eV": 7.2}, "colour_CIELAB": {"L*": 77, "a*": -1, "b*": 3, "C*": 3}, "sunlight_absorbed_by_an_opaque_piece_percent": 46, "daylight_through_a_10_nm_film_percent": 23, "width_of_hyperbolic_range_eV": 0.0, "absorption_of_a_small_sphere_in_water_um2_per_um3": {"400 to 700 nm": 15, "700 to 1350 nm": 5.9}, "mean_interband_ε2_from_800_to_2500_nm": 29}, "ground_state": {"method": "r²SCAN", "program": "dft", "energy_above_hull_meV_per_atom": 0, "magnetic_order": "none"}, "notes_on_the_results": {"notes": ["The free electrons' plasma energy is 3.30 eV (2.5 across c and 4.5 along c). The plasmon is given for light polarised along c, where the crystal conducts best. That polarisation's ε₁ first rises through zero at 1.05 eV, but with an ε₂ of 21 that is too damped to count as a plasmon. The lowest zero that is sharp, or has little loss, is the plasmon at 13.00 eV.", "For light polarised along c, the ε₂ of the transitions between bands is already over 1 at 0.3 eV, the lowest energy that is looked at, so no onset is given. A clear window, in which it stays under 1 just above the plasmon, is looked for only where the plasmon lies under 5 eV.", "At 633 nm, depending on the polarisation, it reflects 51% across c and 53% along c, a contrast of 3 points by the unrounded values.", "The absorption of a small sphere of it in water has no strong, clear peak between 0.5 and 5 eV, but rises to 73 μm² per μm³ by 5 eV. The sphere's plasmon needs ε₁ near −3.5 and a small ε₂.", "From 2.69 eV to 3.47 eV, ε₁ is negative for one polarisation and positive for another, and that is the widest of several such stretches. But to count as hyperbolic it has to be larger in size than ε₂ in both, and no such range is 0.05 eV wide. Within that stretch it comes nearest at 2.98 eV, where ε is 3.8 + 14i across c and −2.9 + 11i along c."]}, "run_times": {"this_property": ["r²SCAN single point with independent-particle optics (9 atoms, 396 k-points, 144 bands, k·p interpolation between the k-points): 1.9 min on 4 vCPUs (AMD EPYC)."]}}